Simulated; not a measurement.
{"formula": "Li6H4O", "space_group": "Cmcm", "property": "spin–orbit splittings at the band edges", "method": {"name": "r²SCAN with spin–orbit coupling", "program": "dft", "known_error": "In our tests on 11 semiconductors with no atom heavier than tellurium, r²SCAN's split-off energies were typically 5% under the measured ones (in Carrier and Wei, arXiv:cond-mat/0403409), while its gaps are usually too narrow, and its spin splittings have had only one test against measurement (Sakano et al., arXiv:1205.3005)."}, "notes": ["The bands, and so the gap, were made self-consistent with spin–orbit coupling, with no atom moved.", "The crystal has an inversion, which with time reversal keeps every level twofold, so no band's spins are split.", "Coordinates of k are in the reciprocal axes of the conventional cell.", "The remaining notes are on the crystal's structure and ground state.", "The gap in r²SCAN is typically 20 to 30% too narrow, by our tests."], "values": {"r²SCAN_gap_without_the_coupling_eV": 4.29, "r²SCAN_gap_with_the_coupling_eV": 4.29, "valence_top_at": "Γ", "conduction_bottom_at": "near k = (0, 0.83, 0)", "valence_spin_splitting_meV": 0, "valence_spin_splitting_coefficient_α_eV_Å": 0, "conduction_spin_splitting_meV": 0, "conduction_spin_splitting_coefficient_α_eV_Å": 0}, "structure": {"cell": {"a": 2.818, "b": 9.38, "c": 13.67}, "sites": [["Li", "4a", 0, 0, 0], ["Li", "4c", 0, 0.2062, 0.25], ["Li", "8f", 0, 0.2739, 0.5909], ["Li", "8f", 0, 0.4337, 0.1704], ["O", "4c", 0, 0.8365, 0.25], ["H", "8f", 0, 0.0944, 0.132], ["H", "8f", 0, 0.3622, 0.0429]], "relaxed_in": "r²SCAN", "starting_structure": "a calculated one from the Alexandria database"}, "ground_state": {"method": "r²SCAN", "program": "dft", "energy_above_hull_meV_per_atom": 55, "magnetic_order": "none"}, "notes_on_the_results": {"notes": ["Without the coupling, neither edge is a threefold level that lies clear of the other bands, so no split-off energy is given."]}, "run_times": {"this_property": ["r²SCAN+SOC single point with band energies (22 atoms, 54 k-points, with a search for the band edges over many further k-points): 8 s on 16 vCPUs (Intel Xeon)."]}}